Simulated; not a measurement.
{"formula": "Ca7SnGe2N2", "space_group": "Cmmm", "property": "electric field gradients and quadrupole couplings", "method": {"name": "r²SCAN", "program": "dft", "known_error": "In our tests on 74 crystals, 83 quadrupole couplings of various elements lay typically 10% from the measured ones, and within 25% four times in five, though small ones can be far off."}, "notes": ["The gradients are for atoms at rest. Vzz is the tensor's principal value of largest size. A coupling is the size of eQVzz/h, for the isotope's tabulated quadrupole moment Q (Stone, IAEA, INDC(NDS)-0833, 2021). A site's number counts its element's sites in the structure's order.", "Spin–orbit coupling is left out, which can move the gradients at and beside Sn. In our tests it moved some heavy elements' by next to nothing, and Bi's in Bi₂Se₃ by over half."], "caution": "Some of these results are doubtful; see the notes after them.", "structure": {"cell": {"a": 4.781, "b": 23.637, "c": 4.848}, "sites": [["Ca", "2a", 0, 0, 0], ["Ca", "4i", 0, 0.2017, 0], ["Ca", "4i", 0, 0.3994, 0], ["Ca", "4j", 0, 0.0992, 0.5], ["Sn", "2c", 0.5, 0, 0.5], ["Ge", "4j", 0, 0.2853, 0.5], ["N", "4i", 0, 0.1062, 0]], "relaxed_in": "r²SCAN", "starting_structure": "a calculated one from the Open Quantum Materials Database"}, "values": {"sites": {"Ca1": {"Vzz_1e21_V_per_m2": -5.69, "asymmetry": 0.05, "isotope": "43Ca", "quadrupole_coupling_size_MHz": 5.61, "highest_NQR_line_MHz": 1.2}, "Ca2": {"Vzz_1e21_V_per_m2": -5.59, "asymmetry": 0.46, "isotope": "43Ca", "quadrupole_coupling_size_MHz": 5.52, "highest_NQR_line_MHz": 1.16}, "Ca3": {"Vzz_1e21_V_per_m2": -9.43, "asymmetry": 0.02, "isotope": "43Ca", "quadrupole_coupling_size_MHz": 9.3, "highest_NQR_line_MHz": 1.99}, "Ca4": {"Vzz_1e21_V_per_m2": -8.9, "asymmetry": 0.07, "isotope": "43Ca", "quadrupole_coupling_size_MHz": 8.78, "highest_NQR_line_MHz": 1.88}, "Sn": {"Vzz_1e21_V_per_m2": -2.52, "asymmetry": 0.33}, "Ge": {"Vzz_1e21_V_per_m2": -15.5, "asymmetry": 0.82, "isotope": "73Ge", "quadrupole_coupling_size_MHz": 73.3, "highest_NQR_line_MHz": 11.5}, "N": {"Vzz_1e21_V_per_m2": 0.62, "asymmetry": 0.12, "Vzz_axis": "along c (towards a neighbouring Ca)", "isotope": "14N", "quadrupole_coupling_size_MHz": 0.304, "highest_NQR_line_MHz": 0.237}}}, "ground_state": {"method": "r²SCAN", "program": "dft", "energy_above_hull_meV_per_atom": 13, "magnetic_order": "none"}, "notes_on_the_results": {"notes": ["By Löwdin's projections, N's p orbital along the axis of Vzz holds 1.44 electrons, and the two across it 1.46 each on average. These counts move charge from anions to cations, so they compare only between sites with like neighbours, and to about 0.03 electron. In our tests an imbalance of under 0.2 electron followed the gradient poorly.", "At Ca1, Ca2, Ca3, Ca4, Sn and Ge, a coarser mesh of k-points may change the gradient by up to a quarter, or by 0.04 × 10²¹ V/m² where it is small.", "Where the asymmetry is near 1, Vzz's sign and axis say little."]}, "run_times": {"this_property": ["r²SCAN single point with electric field gradients, 2 runs (12 atoms): 11 s (384 k-points) and 15 s (720 k-points) on 16 vCPUs (AMD EPYC).", "r²SCAN single point (12 atoms, 384 k-points): 19 s on 16 vCPUs (AMD EPYC).", "Together these used 12 vCPU-minutes."]}}